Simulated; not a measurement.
{"formula": "Zr3Ge", "space_group": "P4_2/n", "property": "vacancy", "of": {"defect": "Ge vacancy", "charge": 0}, "method": {"name": "r²SCAN supercell, relaxed in a fixed cell", "program": "dft", "known_error": "In 25 pure metals the vacancy's energy was 0.3 eV from the measured one on average and up to 1.1 eV off; no alloy or metallic compound was checked, and of magnetic compounds only two oxides, whose O vacancies were 0.3 and 0.9 eV too high."}, "notes": ["It is in a supercell of 64 atoms that repeats every 11.0 Å.", "In the compound the chemical potential of Ge is at most its element's, and wherever it is lower, the vacancy costs less by as much."], "caution": "Some of these results are doubtful; see the notes after them.", "structure": {"origin_choice": 2, "cell": {"a": 11.108, "c": 5.475}, "sites": [["Zr", "8g", 0.0342, 0.5701, 0.2425], ["Zr", "8g", 0.1106, 0.2229, 0.0287], ["Zr", "8g", 0.1434, 0.6682, 0.7174], ["Ge", "8g", 0.0454, 0.2083, 0.5371]], "relaxed_in": "r²SCAN", "starting_structure": "a calculated one from the Materials Project"}, "values": {"formation_energy_with_its_atom_put_in_its_element_eV": 4.11, "the_same_with_no_atom_moved_eV": 4.2, "element_as": "Ge (space group Fd-3m)", "change_of_net_moment_muB": null}, "ground_state": {"method": "r²SCAN", "program": "dft", "energy_above_hull_meV_per_atom": 8, "magnetic_order": "none"}, "notes_on_the_results": {"notes": ["Relaxing moves the nearest atoms: 9 Zr by between 0.08 Å inwards and 0.07 Å outwards.", "A learned potential (PET-OMat) gave DFT its first guess, and found no other low minimum by pushing the atoms around this vacancy.", "It came out with a moment of 0.7 μB, which isn't settled, since r²SCAN gives false moments to some non-magnetic metals."]}, "run_times": {"this_property": ["The learned potential PET-OMat, relaxations of a supercell with a vacancy (63 atoms, 1 defect position): 36 s on 16 vCPUs (Intel Xeon).", "r²SCAN relaxation in a fixed cell, 3 runs (3×3×3 k-mesh, 4 steps): from 1.9 min (63 atoms) to 13 min (63 atoms, spin-polarised) on 16 vCPUs, summing to 17 min.", "r²SCAN single point (63 atoms, 3×3×3 k-mesh, spin-polarised): 18 s on one H100 GPU.", "r²SCAN single point, 2 runs (63 atoms, 3×3×3 k-mesh, spin-polarised): 7.6 to 9.8 min each on 16 vCPUs (AMD EPYC).", "r²SCAN single point, 2 runs (32 atoms): 36 s (54 k-points) and 95 s (216 k-points) on 4 vCPUs (Intel Xeon).", "r²SCAN single point (63 atoms, 108 k-points, spin-polarised): 13 min on 32 vCPUs (AMD EPYC).", "Together these used 16 vCPU-hours and 18 s of an H100.", "Its runs, timed or not, include those on the perfect crystal, but not any shared ones behind its element's energy."]}}